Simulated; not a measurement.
{"material": "amorphous SiO₂/largely crystalline HfO₂ with an oxide layer of 75% Nb and 25% Te", "family": "dipole layers between amorphous silica and largely crystalline hafnia", "design": {"dopant": "Te", "codopant": "Nb", "share": 75}, "added_cations_1e14_per_cm2": {"Nb": 5.44, "Te": 1.81}, "method": "Learned potentials made this structure. NEP89 quenched the two films, and PET-MAD relaxed them, and then, with every mass set to 25 u, melted the middle of the stack at 5000 K, held it at 3200 K for 4.5 ps, cooled it to 1400 K in 9 ps and then to 100 K, and relaxed it. r²SCAN at 500 eV (PAW, Γ point, dipole correction) then relaxed it for up to 12 steps, towards 0.12 eV/Å. Atoms tagged 0 stayed where the potentials put them, and those tagged 2 moved as one body. The undoped stacks' and crystalline oxides' values were calculated beforehand in the DFT code, with the same PAW files. A threshold shift is the vacuum step of a blank, which is the same stack with a layer of HfO₂, less this stack's.", "check_against_measurements": "This method missed its check: for six elements, differences between mean shifts were 0.32 V off, where 0.25 was allowed and predicting no change gives 0.44. That supports a large change's direction, and not its size. The other quantities are unchecked. No measured shift was compared for Nb. No measured shift was compared for Te.", "limits": "There is no silicon channel, gate metal or fixed charge, and the layer was put at the interface by hand. The potentials have no explicit long-range electrostatics. PET-MAD's energies favour large dipoles more than r²SCAN's do, so it probably exaggerates differences between layers. The slab's free faces can set its gap. The melt's height is fixed by an assumed volume for each oxide, which the added thickness mostly repeats.", "note": "This is one small glass. Its step scatters from glass to glass by 0.6 to 1.2 V, depending on the layer, so only the mean of many is a prediction. A state's shares are as the DFT code divides it among the atoms, and another division would give other shares.", "zero_of_the_shifts": "The blank only adds HfO₂ to HfO₂, which should shift nothing, yet its vacuum step lies 0.26 ± 0.05 V from that of the stack with no layer, for an unknown cause. So the zero of these shifts is unsure by about that much, and those from the blank were mostly more negative than the measured ones.", "threshold_shift_of_all_cells_V": {"mean": -0.487, "standard_error": 0.064, "cells": 126, "mean_from_the_stack_with_no_layer": -0.21}, "r2SCAN": {"vacuum_step_hafnia_less_silica_eV": -1.349, "slab_gap_eV": 3.215, "highest_filled_state_shares": {"O": 0.94, "Si": 0.0, "Hf": 0.05, "Nb": 0.01, "Te": 0.0}, "lowest_empty_state_shares": {"O": 0.32, "Si": 0.0, "Hf": 0.06, "Nb": 0.61, "Te": 0.01}, "threshold_shift_V": -0.195, "largest_force_left_eV_per_angstrom": 0.099, "dopants": {"Nb": {"effective_coordination_number": 4.93, "oxygen_bond_angstrom": 1.936, "share_of_its_oxygens_on_Si": 0.32, "share_of_its_oxygens_on_Hf": 0.54}, "Te": {"effective_coordination_number": 3.33, "oxygen_bond_angstrom": 1.918, "share_of_its_oxygens_on_Si": 0.67, "share_of_its_oxygens_on_Hf": 0.0}}, "Si_O_Si_bridges": 40, "oxygens_on_one_Si": 16, "O_O_bonds": 0}, "structure_from_the_learned_potentials": {"cell_angstrom": [10.5, 10.5, 30.0], "elements": "O Si Si Si O O O Si O O O O O O O Si O O Si Si O O Si O O Si O O Si O Si O Si O Si O O O Si O O O O O Si Si O O O Si O O O O Si O O Si O O O O O Si O Si O Si Si Si O O O O O Hf O Hf O O Hf Hf Hf Hf Hf O O O Hf O O O O Hf O Hf O O O O O O O O O O O O O Hf O Hf Hf O Hf Hf O O O O Hf Hf O O O Hf O O Hf O Hf Hf Hf O O O Hf O O O O Hf O O O O Nb O O Nb O Te O Nb O O O O O Te O O O O Nb O Nb O Nb O O", "tags": "111010100110101011000100100011101000011111101111011010101000010100111010111121111111212121222221221212221222122122211111211122211122221122122121111111111111111111111111111", "positions_angstrom": [[8.355, 8.006, 17.713], [6.539, 9.229, 10.55], [1.535, 8.237, 11.365], [6.634, 8.382, 7.497], [3.2, 1.822, 11.25], [3.826, 2.789, 8.812], [2.698, 2.584, 16.086], [9.465, 2.589, 8.264], [0.504, 2.255, 7.8], [7.438, 0.254, 17.975], [0.075, 7.88, 10.765], [0.215, 10.23, 7.758], [1.642, 5.095, 12.694], [9.564, 5.928, 6.077], [6.977, 0.247, 10.915], [0.152, 10.073, 6.122], [0.563, 3.048, 11.572], [7.206, 4.676, 11.515], [8.408, 1.641, 5.828], [4.251, 2.934, 7.272], [5.741, 6.997, 7.498], [4.987, 8.896, 10.956], [5.97, 5.375, 7.419], [7.142, 5.053, 6.356], [5.497, 6.47, 10.48], [5.689, 0.572, 6.09], [8.088, 7.968, 6.953], [10.138, 7.206, 8.387], [10.294, 1.831, 10.851], [1.494, 7.822, 12.949], [6.867, 5.595, 10.222], [8.391, 1.663, 7.462], [3.746, 3.06, 10.38], [6.766, 9.087, 8.939], [2.854, 0.858, 6.135], [1.548, 0.157, 5.463], [4.211, 0.313, 5.42], [0.899, 1.003, 9.965], [9.888, 6.674, 9.886], [1.821, 9.804, 11.549], [2.681, 4.28, 10.499], [7.217, 2.222, 12.526], [1.49, 1.502, 13.92], [4.683, 4.481, 6.972], [7.844, 0.773, 12.195], [4.344, 7.4, 11.17], [7.454, 8.317, 11.577], [9.201, 2.432, 9.829], [3.076, 2.492, 6.21], [1.452, 1.771, 15.523], [0.232, 5.353, 10.351], [6.43, 4.784, 8.855], [8.279, 6.392, 9.967], [9.149, 4.119, 7.868], [7.536, 8.527, 13.203], [2.651, 0.53, 7.746], [2.793, 7.523, 10.58], [9.586, 7.378, 6.854], [9.504, 0.503, 5.429], [8.792, 3.213, 5.429], [6.974, 1.133, 5.239], [5.214, 3.294, 10.962], [6.045, 9.573, 6.584], [6.285, 3.492, 12.15], [5.433, 1.809, 7.126], [8.686, 4.574, 6.374], [9.451, 0.934, 11.884], [7.225, 9.138, 17.73], [1.261, 4.478, 11.245], [1.196, 0.878, 8.379], [5.495, 3.942, 13.48], [10.424, 8.464, 5.957], [6.649, 2.385, 19.296], [6.398, 2.478, 15.632], [1.4, 2.858, 21.147], [8.419, 6.772, 19.455], [10.148, 1.428, 22.946], [3.189, 4.149, 20.628], [4.987, 8.076, 21.132], [8.538, 2.756, 20.929], [5.881, 1.719, 17.376], [10.145, 4.299, 20.634], [10.097, 9.435, 20.62], [6.446, 9.662, 20.789], [6.648, 5.207, 24.334], [3.738, 8.544, 15.627], [4.899, 9.159, 24.699], [4.839, 2.95, 21.148], [4.9, 7.791, 23.228], [3.835, 4.98, 15.56], [3.144, 3.957, 22.749], [6.648, 6.675, 22.94], [10.151, 3.956, 22.752], [10.148, 5.206, 24.337], [3.146, 1.428, 22.943], [3.067, 4.136, 17.287], [4.895, 3.91, 24.699], [1.401, 9.156, 24.7], [10.264, 7.86, 19.373], [10.147, 6.676, 22.944], [2.503, 0.016, 18.824], [1.4, 3.909, 24.711], [1.397, 1.098, 24.761], [8.398, 1.102, 24.76], [4.486, 0.316, 17.182], [8.394, 6.354, 24.758], [6.655, 3.954, 22.751], [4.899, 1.1, 24.753], [6.704, 5.692, 19.18], [4.898, 2.541, 23.228], [6.655, 9.204, 22.745], [1.369, 1.534, 19.559], [1.397, 7.79, 23.226], [1.397, 6.352, 24.758], [8.399, 7.793, 23.226], [1.632, 7.052, 19.228], [8.425, 2.762, 17.597], [8.422, 5.307, 21.0], [4.867, 5.36, 20.822], [3.271, 5.593, 18.875], [10.148, 10.453, 24.332], [3.156, 9.566, 20.667], [1.352, 0.144, 21.035], [8.773, 7.598, 13.835], [3.15, 6.676, 22.944], [6.65, 10.456, 24.33], [10.15, 9.205, 22.744], [5.109, 6.975, 17.351], [6.533, 4.101, 20.607], [8.351, 8.108, 21.06], [1.397, 2.543, 23.235], [8.4, 2.545, 23.233], [3.147, 10.452, 24.33], [8.403, 3.91, 24.71], [10.137, 0.421, 19.101], [1.342, 5.396, 20.516], [3.147, 5.205, 24.335], [6.652, 1.427, 22.941], [8.227, 0.132, 20.578], [4.9, 6.353, 24.761], [8.401, 9.159, 24.702], [4.965, 6.823, 19.384], [3.147, 9.204, 22.744], [4.057, 6.79, 12.654], [4.813, 0.177, 20.644], [6.479, 9.067, 16.296], [8.552, 1.704, 19.251], [1.688, 8.163, 17.397], [6.422, 5.829, 15.426], [5.564, 4.213, 15.376], [10.341, 2.896, 19.062], [9.673, 7.113, 15.494], [4.0, 0.072, 13.438], [5.4, 7.654, 15.674], [7.79, 10.144, 13.375], [0.595, 6.216, 14.76], [9.048, 5.355, 16.062], [0.108, 2.558, 16.018], [6.186, 8.052, 13.907], [2.436, 6.426, 13.795], [5.055, 3.609, 17.368], [1.124, 4.736, 17.272], [1.594, 0.237, 16.17], [3.377, 8.175, 19.194], [9.891, 4.001, 17.152], [1.544, 8.096, 21.038], [2.82, 9.642, 17.067], [6.362, 8.589, 19.045], [2.628, 0.659, 12.613], [9.605, 5.278, 18.763], [2.809, 2.936, 18.996]]}, "structure_after_r2SCAN": {"cell_angstrom": [10.5, 10.5, 30.0], "elements": "O Si Si Si O O O Si O O O O O O O Si O O Si Si O O Si O O Si O O Si O Si O Si O Si O O O Si O O O O O Si Si O O O Si O O O O Si O O Si O O O O O Si O Si O Si Si Si O O O O O Hf O Hf O O Hf Hf Hf Hf Hf O O O Hf O O O O Hf O Hf O O O O O O O O O O O O O Hf O Hf Hf O Hf Hf O O O O Hf Hf O O O Hf O O Hf O Hf Hf Hf O O O Hf O O O O Hf O O O O Nb O O Nb O Te O Nb O O O O O Te O O O O Nb O Nb O Nb O O", "tags": "111010100110101011000100100011101000011111101111011010101000010100111010111121111111212121222221221212221222122122211111211122211122221122122121111111111111111111111111111", "positions_angstrom": [[8.524, 8.093, 17.831], [6.587, 9.214, 10.558], [1.577, 8.229, 11.398], [6.634, 8.382, 7.497], [3.228, 1.792, 11.242], [3.826, 2.789, 8.812], [2.841, 2.64, 16.162], [9.465, 2.589, 8.264], [0.504, 2.255, 7.8], [7.587, 0.305, 18.053], [0.126, 7.842, 10.785], [0.215, 10.23, 7.758], [1.646, 5.105, 12.704], [9.564, 5.928, 6.077], [7.053, 0.221, 10.925], [0.152, 10.073, 6.122], [0.62, 3.04, 11.565], [7.26, 4.626, 11.499], [8.408, 1.641, 5.828], [4.251, 2.934, 7.272], [5.741, 6.997, 7.498], [5.042, 8.884, 10.988], [5.97, 5.375, 7.419], [7.142, 5.053, 6.356], [5.55, 6.451, 10.52], [5.689, 0.572, 6.09], [8.088, 7.968, 6.953], [10.138, 7.206, 8.387], [10.33, 1.834, 10.846], [1.562, 7.809, 12.982], [6.907, 5.566, 10.226], [8.391, 1.663, 7.462], [3.794, 3.034, 10.389], [6.766, 9.087, 8.939], [2.854, 0.858, 6.135], [1.548, 0.157, 5.463], [4.211, 0.313, 5.42], [0.922, 0.993, 9.964], [9.934, 6.652, 9.885], [1.809, 9.805, 11.597], [2.764, 4.281, 10.554], [7.261, 2.186, 12.553], [1.626, 1.551, 13.997], [4.683, 4.481, 6.972], [7.912, 0.75, 12.208], [4.398, 7.39, 11.204], [7.506, 8.286, 11.57], [9.229, 2.434, 9.834], [3.076, 2.492, 6.21], [1.607, 1.798, 15.608], [0.309, 5.334, 10.315], [6.43, 4.784, 8.855], [8.328, 6.352, 9.975], [9.149, 4.119, 7.868], [7.615, 8.494, 13.194], [2.651, 0.53, 7.746], [2.844, 7.527, 10.618], [9.586, 7.378, 6.854], [9.504, 0.503, 5.429], [8.792, 3.213, 5.429], [6.974, 1.133, 5.239], [5.26, 3.24, 10.987], [6.045, 9.573, 6.584], [6.34, 3.461, 12.167], [5.433, 1.809, 7.126], [8.686, 4.574, 6.374], [9.51, 0.936, 11.892], [7.364, 9.194, 17.789], [1.317, 4.472, 11.248], [1.196, 0.878, 8.379], [5.588, 3.956, 13.505], [10.424, 8.464, 5.957], [6.826, 2.482, 19.38], [6.528, 2.513, 15.663], [1.555, 2.971, 21.226], [8.605, 6.846, 19.542], [10.316, 1.564, 23.03], [3.342, 4.254, 20.699], [5.15, 8.182, 21.212], [8.705, 2.866, 21.016], [6.072, 1.786, 17.438], [10.319, 4.394, 20.708], [10.269, 9.529, 20.701], [6.617, 9.737, 20.855], [6.816, 5.343, 24.418], [3.889, 8.585, 15.743], [5.067, 9.295, 24.783], [5.006, 3.066, 21.223], [5.067, 7.927, 23.312], [3.98, 5.049, 15.629], [3.312, 4.093, 22.833], [6.816, 6.811, 23.024], [10.319, 4.092, 22.836], [10.315, 5.342, 24.421], [3.314, 1.564, 23.027], [3.218, 4.195, 17.357], [5.063, 4.046, 24.783], [1.568, 9.292, 24.784], [10.436, 7.924, 19.492], [10.315, 6.812, 23.028], [2.674, 0.115, 18.912], [1.568, 4.045, 24.795], [1.565, 1.234, 24.845], [8.566, 1.238, 24.844], [4.675, 0.372, 17.266], [8.562, 6.49, 24.842], [6.823, 4.09, 22.835], [5.067, 1.236, 24.837], [6.875, 5.78, 19.288], [5.066, 2.677, 23.312], [6.823, 9.34, 22.829], [1.532, 1.616, 19.648], [1.565, 7.926, 23.31], [1.565, 6.488, 24.842], [8.566, 7.929, 23.31], [1.814, 7.161, 19.306], [8.572, 2.76, 17.652], [8.623, 5.43, 21.102], [5.015, 5.468, 20.89], [3.429, 5.687, 18.928], [10.316, 10.589, 24.416], [3.34, 9.676, 20.745], [1.528, 0.257, 21.133], [8.84, 7.539, 13.806], [3.318, 6.812, 23.028], [6.818, 10.592, 24.414], [10.318, 9.341, 22.828], [5.307, 7.009, 17.414], [6.688, 4.202, 20.694], [8.5, 8.23, 21.131], [1.565, 2.679, 23.319], [8.568, 2.681, 23.317], [3.315, 10.588, 24.414], [8.571, 4.046, 24.794], [10.306, 0.493, 19.196], [1.504, 5.498, 20.581], [3.315, 5.341, 24.419], [6.82, 1.563, 23.025], [8.383, 0.244, 20.663], [5.068, 6.489, 24.845], [8.569, 9.295, 24.786], [5.131, 6.913, 19.446], [3.315, 9.34, 22.828], [4.11, 6.782, 12.688], [5.0, 0.276, 20.74], [6.67, 9.064, 16.331], [8.718, 1.786, 19.355], [1.833, 8.233, 17.49], [6.57, 5.845, 15.451], [5.689, 4.241, 15.406], [10.479, 2.957, 19.142], [9.691, 7.088, 15.496], [4.039, 0.041, 13.422], [5.537, 7.673, 15.719], [7.888, 10.104, 13.37], [0.674, 6.26, 14.827], [9.15, 5.32, 16.083], [0.253, 2.561, 16.118], [6.268, 8.055, 13.931], [2.483, 6.4, 13.803], [5.205, 3.651, 17.418], [1.26, 4.747, 17.318], [1.783, 0.273, 16.243], [3.563, 8.288, 19.247], [10.03, 4.019, 17.218], [1.734, 8.216, 21.11], [3.004, 9.691, 17.17], [6.478, 8.679, 19.098], [2.662, 0.661, 12.636], [9.742, 5.324, 18.818], [2.965, 3.03, 19.083]]}, "run_times": ["melt and quench of 2 cells with the learned potential PET-MAD, 64 runs (171 atoms): 3,088 to 7,959 s each on 4 vCPUs (AMD EPYC, Intel Xeon).", "r²SCAN relaxation, 128 runs (171 atoms): 127 to 1,144 s each on 16 vCPUs (AMD EPYC, Intel Xeon).", "HSE06 single point, 4 runs (171 atoms): 452 to 833 s each on 16 vCPUs (AMD EPYC, Intel Xeon)."]}